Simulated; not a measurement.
{"material": "amorphous SiO₂/largely crystalline HfO₂ with an oxide layer of 75% Mo and 25% V", "family": "dipole layers between amorphous silica and largely crystalline hafnia", "design": {"dopant": "V", "codopant": "Mo", "share": 75}, "added_cations_1e14_per_cm2": {"Mo": 5.44, "V": 1.81}, "method": "Learned potentials made this structure. NEP89 quenched the two films, and PET-MAD relaxed them, and then, with every mass set to 25 u, melted the middle of the stack at 5000 K, held it at 3200 K for 4.5 ps, cooled it to 1400 K in 9 ps and then to 100 K, and relaxed it. r²SCAN at 500 eV (PAW, Γ point, dipole correction) then relaxed it for up to 12 steps, towards 0.12 eV/Å. Atoms tagged 0 stayed where the potentials put them, and those tagged 2 moved as one body. The undoped stacks' and crystalline oxides' values were calculated beforehand in the DFT code, with the same PAW files. A threshold shift is the vacuum step of a blank, which is the same stack with a layer of HfO₂, less this stack's.", "check_against_measurements": "This method missed its check: for six elements, differences between mean shifts were 0.32 V off, where 0.25 was allowed and predicting no change gives 0.44. That supports a large change's direction, and not its size. The other quantities are unchecked. No measured shift was compared for Mo. No measured shift was compared for V.", "limits": "There is no silicon channel, gate metal or fixed charge, and the layer was put at the interface by hand. The potentials have no explicit long-range electrostatics. PET-MAD's energies favour large dipoles more than r²SCAN's do, so it probably exaggerates differences between layers. The slab's free faces can set its gap. The melt's height is fixed by an assumed volume for each oxide, which the added thickness mostly repeats.", "note": "This is one small glass. Its step scatters from glass to glass by 0.6 to 1.2 V, depending on the layer, so only the mean of many is a prediction. A state's shares are as the DFT code divides it among the atoms, and another division would give other shares.", "zero_of_the_shifts": "The blank only adds HfO₂ to HfO₂, which should shift nothing, yet its vacuum step lies 0.26 ± 0.05 V from that of the stack with no layer, for an unknown cause. So the zero of these shifts is unsure by about that much, and those from the blank were mostly more negative than the measured ones. This layer's mean shift is negative from the blank and positive from the stack with no layer, so the calculation doesn't show which way it moves a threshold.", "threshold_shift_of_all_cells_V": {"mean": -0.216, "standard_error": 0.086, "cells": 121, "mean_from_the_stack_with_no_layer": 0.033}, "r2SCAN": {"vacuum_step_hafnia_less_silica_eV": -1.135, "slab_gap_eV": 1.784, "highest_filled_state_shares": {"O": 0.95, "Si": 0.0, "Hf": 0.05, "V": 0.0, "Mo": 0.0}, "lowest_empty_state_shares": {"O": 0.26, "Si": 0.0, "Hf": 0.03, "V": 0.69, "Mo": 0.02}, "threshold_shift_V": -0.458, "largest_force_left_eV_per_angstrom": 1.537, "dopants": {"Mo": {"effective_coordination_number": 3.92, "oxygen_bond_angstrom": 1.77, "share_of_its_oxygens_on_Si": 0.08, "share_of_its_oxygens_on_Hf": 0.58}, "V": {"effective_coordination_number": 3.94, "oxygen_bond_angstrom": 1.721, "share_of_its_oxygens_on_Si": 0.0, "share_of_its_oxygens_on_Hf": 1.0}}, "Si_O_Si_bridges": 47, "oxygens_on_one_Si": 2, "O_O_bonds": 0}, "structure_from_the_learned_potentials": {"cell_angstrom": [10.5, 10.5, 31.0], "elements": "O O O Si O O Si O O Si Si Si O O Si Si O Si O Si O Si Si Si O O Si O Si O O O Si Si O O Si O O Si O O Si O O O O O O O O O O Si O Si Si O O Si O O O O O O O O Si O O O O O O O Hf Hf Hf Hf Hf Hf O Hf O Hf O O O O Hf O Hf O O O Hf O O Hf O O O O O O Hf Hf O O O O Hf Hf O O O O O O O O O O Hf O O O O O Hf Hf Hf Hf O Hf O Hf O O O O O Hf V O O O Mo Mo O Mo O O O O O O O Mo O O O V Mo O O O O O Mo O O O O", "tags": "1001000010000011101111011111001000101000010000101111001100011000011101012112222121111112122211222211221111112121212121112122212122112222121212211111111111111111111111111111111", "positions_angstrom": [[0.543, 9.874, 13.492], [1.394, 6.51, 7.627], [8.62, 4.161, 5.37], [0.553, 6.424, 11.154], [8.257, 10.079, 8.91], [5.277, 7.773, 5.842], [3.845, 8.242, 6.41], [9.301, 0.424, 6.808], [5.068, 8.455, 10.241], [4.896, 7.31, 9.12], [1.675, 0.043, 8.995], [8.517, 4.153, 8.498], [9.757, 8.275, 7.541], [2.667, 0.768, 7.958], [8.319, 10.042, 10.516], [6.984, 2.359, 11.305], [5.765, 2.434, 12.377], [6.628, 7.547, 6.696], [4.364, 5.987, 9.878], [3.477, 0.836, 11.253], [4.184, 1.756, 10.115], [7.516, 7.823, 12.259], [4.367, 3.67, 6.412], [4.748, 8.543, 11.829], [9.805, 9.88, 11.176], [10.007, 5.326, 11.718], [8.458, 4.999, 11.405], [0.625, 7.701, 12.139], [2.022, 5.938, 6.245], [6.277, 7.185, 8.262], [7.632, 8.611, 10.85], [3.202, 4.806, 6.278], [3.911, 0.792, 6.948], [8.727, 9.536, 7.459], [6.465, 2.742, 9.796], [3.847, 7.892, 8.014], [10.186, 8.968, 12.487], [3.892, 2.138, 5.99], [4.679, 3.568, 8.002], [0.535, 7.675, 8.348], [0.061, 2.708, 6.539], [8.033, 3.492, 11.839], [7.195, 4.681, 6.04], [7.486, 8.92, 6.628], [1.434, 8.998, 8.592], [0.747, 5.16, 5.528], [8.779, 8.38, 13.135], [3.81, 9.864, 6.167], [0.042, 7.016, 9.735], [7.608, 0.853, 11.193], [6.045, 8.266, 12.798], [3.221, 1.952, 12.412], [7.202, 4.192, 7.578], [10.064, 4.243, 6.189], [7.564, 6.203, 12.063], [3.564, 5.858, 11.306], [5.148, 2.332, 8.93], [7.341, 6.294, 5.979], [0.371, 0.977, 8.794], [4.326, 3.095, 12.779], [2.183, 0.176, 10.528], [2.702, 7.331, 5.655], [9.688, 4.899, 7.641], [8.979, 2.593, 8.614], [5.714, 4.137, 5.562], [1.985, 5.705, 11.03], [4.11, 4.517, 12.017], [8.257, 5.014, 9.809], [9.943, 1.676, 7.663], [3.772, 7.262, 12.13], [5.21, 1.019, 7.944], [4.217, 10.07, 11.998], [9.912, 0.782, 25.63], [4.617, 1.248, 20.177], [1.632, 5.705, 17.964], [1.163, 3.175, 23.614], [2.915, 4.592, 24.096], [1.162, 1.93, 25.202], [8.168, 7.174, 25.205], [1.264, 2.909, 21.498], [6.414, 4.594, 24.095], [6.302, 0.165, 20.426], [6.612, 9.589, 22.028], [8.321, 8.444, 21.557], [2.847, 4.299, 21.884], [6.278, 5.563, 20.168], [4.159, 6.576, 19.81], [8.174, 8.424, 23.623], [4.266, 3.436, 14.363], [1.164, 5.703, 23.815], [9.915, 9.839, 24.108], [1.166, 8.424, 23.622], [2.896, 0.304, 20.488], [9.811, 7.018, 21.9], [9.918, 8.471, 25.585], [2.914, 8.473, 25.578], [8.164, 1.928, 25.2], [2.912, 3.225, 25.57], [6.055, 3.959, 16.312], [8.141, 3.237, 21.488], [9.913, 3.224, 25.576], [4.663, 0.454, 23.811], [6.305, 0.019, 18.353], [7.086, 7.28, 20.596], [0.094, 8.121, 16.812], [3.596, 4.185, 17.483], [4.461, 2.878, 21.439], [10.082, 5.699, 20.345], [4.666, 5.707, 23.807], [0.746, 4.123, 19.887], [6.411, 3.224, 25.566], [2.599, 9.476, 21.928], [2.912, 9.841, 24.104], [9.402, 1.817, 17.332], [2.919, 6.03, 25.624], [9.93, 4.325, 21.958], [8.166, 0.451, 23.816], [2.364, 1.089, 15.069], [0.564, 3.036, 17.189], [4.781, 4.205, 19.946], [2.913, 0.784, 25.626], [4.519, 8.198, 17.677], [1.162, 0.452, 23.817], [4.661, 3.181, 23.612], [6.413, 9.842, 24.104], [7.59, 6.27, 15.741], [6.415, 6.031, 25.623], [6.438, 4.458, 21.946], [8.169, 3.175, 23.614], [8.166, 5.704, 23.812], [2.754, 4.805, 19.59], [6.078, 7.526, 16.547], [4.662, 1.93, 25.196], [4.667, 7.177, 25.202], [9.914, 6.029, 25.628], [9.915, 4.59, 24.1], [2.832, 1.592, 22.058], [1.166, 7.176, 25.206], [4.751, 6.194, 15.716], [6.416, 8.473, 25.576], [1.538, 6.418, 20.631], [4.665, 8.429, 23.62], [6.411, 0.784, 25.624], [1.064, 8.19, 21.462], [3.828, 8.163, 19.232], [2.249, 8.875, 19.445], [10.071, 9.672, 21.882], [2.724, 2.777, 19.959], [9.548, 8.634, 18.017], [6.138, 0.397, 16.637], [6.015, 9.334, 15.664], [4.467, 4.41, 15.95], [9.814, 10.43, 18.076], [4.779, 1.372, 16.439], [8.953, 1.97, 19.507], [7.625, 1.337, 16.346], [0.615, 2.409, 13.364], [8.304, 10.086, 20.201], [8.406, 3.655, 17.32], [8.183, 5.384, 17.183], [8.128, 4.67, 20.04], [9.75, 1.774, 21.838], [6.629, 1.919, 21.367], [9.726, 0.72, 20.496], [0.842, 1.038, 14.332], [10.074, 1.096, 15.636], [9.304, 6.192, 18.317], [7.849, 8.367, 17.484], [0.912, 0.855, 20.142], [2.166, 4.729, 15.312], [1.031, 4.696, 16.61], [9.979, 5.295, 16.012], [6.601, 5.965, 18.068], [10.045, 8.094, 19.723], [4.66, 9.307, 20.146]]}, "structure_after_r2SCAN": {"cell_angstrom": [10.5, 10.5, 31.0], "elements": "O O O Si O O Si O O Si Si Si O O Si Si O Si O Si O Si Si Si O O Si O Si O O O Si Si O O Si O O Si O O Si O O O O O O O O O O Si O Si Si O O Si O O O O O O O O Si O O O O O O O Hf Hf Hf Hf Hf Hf O Hf O Hf O O O O Hf O Hf O O O Hf O O Hf O O O O O O Hf Hf O O O O Hf Hf O O O O O O O O O O Hf O O O O O Hf Hf Hf Hf O Hf O Hf O O O O O Hf V O O O Mo Mo O Mo O O O O O O O Mo O O O V Mo O O O O O Mo O O O O", "tags": "1001000010000011101111011111001000101000010000101111001100011000011101012112222121111112122211222211221111112121212121112122212122112222121212211111111111111111111111111111111", "positions_angstrom": [[0.316, 9.875, 13.637], [1.394, 6.51, 7.627], [8.62, 4.161, 5.37], [0.53, 6.453, 11.185], [8.257, 10.079, 8.91], [5.277, 7.773, 5.842], [3.845, 8.242, 6.41], [9.301, 0.424, 6.808], [5.047, 8.462, 10.239], [4.896, 7.31, 9.12], [1.675, 0.043, 8.995], [8.517, 4.153, 8.498], [9.757, 8.275, 7.541], [2.667, 0.768, 7.958], [8.29, 10.039, 10.521], [6.962, 2.36, 11.309], [5.735, 2.436, 12.374], [6.628, 7.547, 6.696], [4.325, 6.003, 9.881], [3.454, 0.856, 11.251], [4.177, 1.764, 10.113], [7.447, 7.807, 12.238], [4.367, 3.67, 6.412], [4.712, 8.56, 11.822], [9.758, 9.858, 11.218], [9.95, 5.384, 11.748], [8.417, 5.012, 11.402], [0.609, 7.728, 12.181], [2.022, 5.938, 6.245], [6.277, 7.185, 8.262], [7.597, 8.609, 10.841], [3.202, 4.806, 6.278], [3.911, 0.792, 6.948], [8.727, 9.536, 7.459], [6.462, 2.74, 9.794], [3.847, 7.892, 8.014], [10.104, 8.942, 12.536], [3.892, 2.138, 5.99], [4.679, 3.568, 8.002], [0.535, 7.675, 8.348], [0.061, 2.708, 6.539], [7.994, 3.508, 11.839], [7.195, 4.681, 6.04], [7.486, 8.92, 6.628], [1.434, 8.998, 8.592], [0.747, 5.16, 5.528], [8.707, 8.311, 13.137], [3.81, 9.864, 6.167], [0.056, 7.032, 9.75], [7.585, 0.854, 11.2], [6.002, 8.29, 12.795], [3.182, 1.981, 12.398], [7.202, 4.192, 7.578], [10.064, 4.243, 6.189], [7.467, 6.189, 12.032], [3.537, 5.869, 11.314], [5.148, 2.332, 8.93], [7.341, 6.294, 5.979], [0.371, 0.977, 8.794], [4.299, 3.105, 12.777], [2.17, 0.181, 10.528], [2.702, 7.331, 5.655], [9.688, 4.899, 7.641], [8.979, 2.593, 8.614], [5.714, 4.137, 5.562], [1.953, 5.707, 11.083], [4.106, 4.538, 12.03], [8.257, 5.02, 9.803], [9.943, 1.676, 7.663], [3.743, 7.276, 12.129], [5.21, 1.019, 7.944], [4.19, 10.088, 11.997], [9.277, 0.692, 26.147], [4.02, 1.168, 20.674], [1.658, 5.353, 18.395], [0.528, 3.085, 24.132], [2.28, 4.502, 24.613], [0.528, 1.84, 25.719], [7.534, 7.084, 25.722], [0.664, 2.743, 22.0], [5.78, 4.503, 24.612], [5.733, 0.105, 20.781], [6.025, 9.61, 22.482], [7.67, 8.424, 22.066], [2.23, 4.227, 22.425], [5.769, 5.452, 20.565], [3.597, 6.534, 20.446], [7.539, 8.334, 24.14], [4.239, 3.433, 14.366], [0.53, 5.613, 24.332], [9.281, 9.748, 24.625], [0.531, 8.334, 24.139], [2.34, 0.148, 20.954], [9.138, 6.962, 22.331], [9.284, 8.38, 26.102], [2.279, 8.382, 26.095], [7.529, 1.837, 25.717], [2.277, 3.135, 26.088], [5.694, 3.415, 16.756], [7.49, 3.182, 22.089], [9.278, 3.133, 26.093], [4.028, 0.364, 24.329], [5.608, -0.028, 18.682], [6.535, 7.173, 21.051], [-0.243, 7.839, 17.308], [3.03, 3.511, 17.272], [3.866, 2.798, 21.91], [9.467, 5.538, 20.924], [4.031, 5.617, 24.324], [0.168, 4.035, 20.421], [5.777, 3.134, 26.083], [1.985, 9.354, 22.391], [2.277, 9.75, 24.622], [9.076, 1.635, 17.413], [2.284, 5.94, 26.141], [9.317, 4.215, 22.518], [7.531, 0.36, 24.333], [1.91, 1.435, 14.968], [0.28, 2.796, 17.438], [4.189, 4.161, 20.412], [2.279, 0.694, 26.144], [4.208, 7.924, 18.192], [0.527, 0.362, 24.334], [4.027, 3.09, 24.129], [5.779, 9.751, 24.621], [7.345, 6.049, 16.232], [5.781, 5.94, 26.14], [5.806, 4.388, 22.44], [7.535, 3.085, 24.131], [7.532, 5.613, 24.329], [2.158, 4.844, 20.352], [5.727, 7.187, 17.083], [4.028, 1.84, 25.713], [4.032, 7.086, 25.719], [9.28, 5.938, 26.145], [9.281, 4.5, 24.617], [2.24, 1.491, 22.531], [0.531, 7.085, 25.724], [4.513, 5.813, 16.211], [5.782, 8.382, 26.093], [0.9, 6.377, 21.129], [4.03, 8.339, 24.137], [5.777, 0.694, 26.142], [0.389, 8.131, 22.019], [3.394, 8.062, 19.691], [1.871, 8.839, 19.708], [9.412, 9.576, 22.449], [2.166, 2.77, 20.503], [9.202, 8.508, 18.427], [5.75, 0.088, 16.918], [5.683, 8.952, 16.096], [4.253, 4.003, 16.137], [9.503, 10.283, 18.15], [4.478, 0.998, 16.349], [8.598, 1.72, 19.582], [7.284, 0.964, 16.669], [0.156, 2.224, 13.011], [7.729, 10.006, 20.574], [8.107, 3.503, 17.677], [8.061, 5.247, 17.639], [7.584, 4.494, 20.557], [9.079, 1.716, 22.112], [6.082, 1.859, 21.703], [9.146, 0.655, 20.754], [0.41, 1.134, 14.276], [9.594, 1.333, 15.542], [8.911, 6.166, 18.973], [7.483, 8.214, 17.947], [0.389, 0.734, 20.608], [1.689, 4.679, 15.516], [0.95, 4.429, 17.001], [9.8, 5.178, 16.765], [6.319, 5.726, 18.527], [9.714, 8.337, 20.175], [4.166, 9.215, 20.653]]}, "run_times": ["melt and quench of 2 cells with the learned potential PET-MAD, 64 runs (175 atoms): 3,344 to 6,126 s each on 4 vCPUs (AMD EPYC, Intel Xeon).", "r²SCAN relaxation, 128 runs (175 atoms): 108 to 1,922 s each on 16 vCPUs (AMD EPYC, Intel Xeon).", "HSE06 single point, 3 runs (175 atoms): 608 to 1,364 s each on 16 vCPUs (AMD EPYC, Intel Xeon)."]}